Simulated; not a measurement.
{"formula": "SrCo2Ga2", "space_group": "I4/mmm", "property": "orbital make-up of the electronic states", "method": {"name": "r²SCAN, with Löwdin's projections of the states", "program": "our DFT code", "known_error": "In our tests on 61 crystals, our DFT code and VASP agreed within 0.05 eV on a centre and 1 point on a share nine times in ten, but another choice of orbitals often changes a share by 10 to 60% of itself, and typically moves a centre by 0.1 eV, or by 0.3 for an early metal's d and 0.7 for a metal's p."}, "notes": ["Our DFT code projects the states on free atoms' orbitals, made orthogonal by Löwdin's method, and our own script averages over energy, so counts and shares are approximate.", "A shell's centre is the mean energy of the middle 80% of its filled states, over all its element's atoms, and its marks are the means around their 10% and 90% points. Its count includes its share of the bonds, so a formally empty shell has one too.", "Energies are from the Fermi level, and states are counted down to −12 eV, or −17 for Ga 4s and Ga 4p. A shell may have gaps between its marks, so its centre is a mean and needn't be a level. Weight in a distant band can pull a mark far out, and the centre too.", "Densities of states are of both spins, and are converged to about 5%, except beside narrow peaks and in dips. Those at the Fermi level are averaged over about 0.1 eV, so beside a steep edge they take in its tail.", "The rest of the states lies in shells that aren't named, such as most elements' outer s, or in no orbital, as between the atoms. Most metals' empty p shells aren't projected on, so their neighbours' counts and shares take in part of that weight.", "The empty d shell of Sr is projected on for the shares, and not for the counts.", "The d shell of Sr is wide enough to take in part of the neighbours' states, so its weight at the Fermi level can be too high.", "The remaining notes are on the crystal's structure and ground state.", "r²SCAN puts the magnetic metals Cr, Fe and Co too low in energy beside many of their compounds, so one that has been made can seem unstable, most of all where that element is among its competing phases.", "r²SCAN can give a metal moments that are too large, or that the real one lacks, and can choose the wrong order."], "structure": {"cell": {"a": 4.238, "c": 10.228}, "sites": [["Sr", "2a", 0, 0, 0], ["Co", "4d", 0, 0.5, 0.25], ["Ga", "4e", 0, 0, 0.3513]], "relaxed_in": "r²SCAN", "starting_structure": "a calculated one from the Alexandria database"}, "values": {"filled_shells": {"Co 3d": {"electrons_per_atom": 7.9, "centre_eV": -1.76, "lower_mark_eV": -3.1, "upper_mark_eV": -0.5}, "Ga 4s": {"electrons_per_atom": 1.4, "centre_eV": -6.44, "lower_mark_eV": -8.1, "upper_mark_eV": -2.8}, "Ga 4p": {"electrons_per_atom": 2.6, "centre_eV": -2.26, "lower_mark_eV": -5.0, "upper_mark_eV": -0.7}}, "states_at_the_fermi_level_per_eV_per_atom": 0.089, "mean_states_per_eV_per_atom_in_ranges_from_the_fermi_level": {"−1.5 to 0 eV": 1.2, "−0.3 to 0 eV": 0.21, "0 to 0.3 eV": 0.42, "0 to 1.5 eV": 0.61}, "shares_at_the_fermi_level_percent": {"Co 3d": 49, "Ga 4p": 34, "Sr 4d": 11, "Ga 4s": 1, "the rest": 5}, "states_at_the_fermi_level_per_eV_per_atom_of_its_element": {"Sr 4d": 0.051, "Co 3d": 0.11, "Ga 4s": 0.003, "Ga 4p": 0.075}}, "ground_state": {"method": "r²SCAN", "program": "our DFT code", "energy_above_hull_meV_per_atom": 204, "magnetic_order": "antiferromagnetic"}, "notes_on_the_results": {"notes": ["Within 1.5 eV of the Fermi level the density of states, per eV and atom and averaged over about 0.1 eV, is highest (1.89) at −1.20 eV. It stays above half of that from −1.98 to −0.28 eV, which reaches beyond those 1.5 eV. Within 1.5 eV of the Fermi level it is lowest (0.077) at −0.05 eV."]}, "run_times": {"this_property": ["Our DFT code, r²SCAN single point with density of states, 2 runs (5 atoms, 9×9×9 k-mesh, 17×17×17 k-mesh for the density of states, spin-polarised): 35 to 40 s each on 16 vCPUs (AMD EPYC).", "Of these, the runs added for the analysis of the shells (methods run: r²SCAN) used 11 vCPU-minutes.", "Of these, the runs added for the analysis of the Fermi level (methods run: r²SCAN) used 9.3 vCPU-minutes.", "A calculation may also rest on runs that weren't added for it."]}}